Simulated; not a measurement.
{"formula": "CuFeO2", "space_group": "R-3m", "property": "relaxed structure and ground state", "method": {"name": "optB86b-vdW", "program": "VASP 6.6.1", "in_general": "The crystal is relaxed with density functional theory in VASP, a plane-wave PAW code, using optB86b-vdW, a nonlocal van der Waals functional, with spin. DFT starts from a learned potential's guess (PET-MAD or PET-OMat) where that lies near the starting structure, and from the starting structure too where the guess goes far. A few collinear magnetic orders are tried wherever a moment survives, and the relaxation keeps the starting symmetry unless such an order lowers it. All this is at 0 K, for perfectly ordered crystals, without zero-point energy, spin–orbit coupling or a Hubbard U. VASP gives the energies, forces and stresses, and our own optimiser moves the atoms and the cell, with the stress corrected for the finite cutoff.", "caveats": ["This functional's exchange is a GGA's, which makes a magnetic insulator's gap far too narrow, or closes it. In our test rev-vdW-DF2 gave NiCl₂ 1.0 eV, where HSE06 gave 4.2.", "The ground state's runs didn't search the filling of the open d or f shell, so a state of lower energy, perhaps with a gap, may have been missed."]}, "notes": ["This functional's exchange is a GGA's, which makes a magnetic insulator's gap far too narrow, or closes it. In our test rev-vdW-DF2 gave NiCl₂ 1.0 eV, where HSE06 gave 4.2."], "values": {"volume_Å3_per_atom": 9.84, "density_g_per_cm3": 6.39, "band_gap_eV": 0.0, "magnetic_order": "ferromagnetic", "net_spin_moment_μB_per_formula_unit": 1.0, "largest_atomic_spin_moment_μB": 0.91}, "structure": {"cell": {"a": 2.801, "c": 17.387}, "sites": [["Cu", "3a", 0, 0, 0], ["Fe", "3b", 0, 0, 0.5], ["O", "6c", 0, 0, 0.1072]], "relaxed_in": "optB86b-vdW", "starting_structure": "a measured one from the Crystallography Open Database", "before_relaxation": {"space_group": "R-3m", "cell": {"a": 3.035, "c": 17.166}, "sites": [["Cu", "3a", 0, 0, 0], ["Fe", "3b", 0, 0, 0.5], ["O", "6c", 0, 0, 0.104]]}}, "measured": ["Measured at an unlisted temperature: a = 3.035 Å and c = 17.166 Å (Solid State Sciences 5, 1239, 2003; COD 1533117). The relaxed volume is 13.7% smaller. In the measured cell, the relaxed fractional coordinates put every atom within 0.06 Å of its measured place. One Cu atom's 2 nearest O in the measured crystal lie at a mean of 1.79 Å, and in the relaxed one the same atoms lie at a mean of 1.86 Å. Either the calculation or the measurement may be at fault, since published coordinates are often much less sure than the cell."], "notes_on_the_results": {"notes": ["Relaxed CuFeO₂: space group R-3m, 4 atoms in the primitive cell, 9.84 Å³ per atom, 6.39 g/cm³", "Neighbours: Cu has 2 O at 1.86 Å (180° apart) and 6 Cu at 2.80 Å. Fe has 6 O at 1.92 Å [FeO₆ octahedron, angles 86 to 94°]. O has 1 Cu at 1.86 Å and 3 Fe at 1.92 Å. The shortest Fe–Fe distance is 2.80 Å and Cu–Fe 3.32 Å.", "Elemental Fe couldn't be calculated in optB86b-vdW, so there is no formation energy.", "Magnetism: ferromagnetic, with a net moment of 1.00 μB per formula unit (μ₀M = 0.296 T). The moments within atomic spheres, whose radii are about 0.4 of each atom's shortest bond and so grow with it, are Fe 0.91 μB.", "This is the lowest state found from 28 collinear starts. On one structure close to the final one, rougher runs with fewer k-points give the states these energies in meV per Fe, by the share of Fe–Fe pairs that are opposed: parallel, 0; none at 2.80 Å and all at 6.00 Å, +6.0; 2/3 at 2.80 Å and 2/3 at 6.00 Å, +73; 2/3 at 2.80 Å and 1/3 at 6.00 Å, +75. With each relaxed and with the full k-points, the best other state lies 6.5 meV per Fe higher.", "The Fe ions lie on a symmetry axis with their d level partly filled. Uniform strains that split it led to no clearly lower state, but no run started from a Jahn–Teller distortion that alternates from ion to ion. So optB86b-vdW could have missed a gap that needs such a distortion, or an order of the orbitals or charges.", "Band gap (optB86b-vdW): none, so it is a metal. The density of states at the Fermi level, averaged over about 0.1 eV, is 0.94 per eV per atom. Its spin polarisation is 100%, in favour of the minority spin. It is a half-metal: the majority spin has a gap of 0.68 eV, with the Fermi level 0.54 eV above the gap's lower edge."]}, "run_times": {"this_calculation": ["VASP, optB86b-vdW single point, 32 runs: from 19 s (4 atoms, 108 k-points, spin-polarised, light settings) to 4.4 min (8 atoms, 528 k-points, spin-polarised) on 16 vCPUs, summing to 35 min.", "VASP, optB86b-vdW single point, 7 runs (16 atoms, spin-polarised): from 2.2 min (128 k-points, light settings) to 6.2 min (400 k-points, light settings) on 32 vCPUs, summing to 24 min.", "The learned potential PET-OMat, finite-difference Hessian to precondition DFT's relaxation, 10 runs: from 7 s (4 atoms) to 14 s (8 atoms) on 4 vCPUs, summing to 94 s.", "VASP, optB86b-vdW relaxation, 9 runs: from 62 s (4 atoms, 578 k-points, 3 steps) to 12 min (8 atoms, 210 k-points, spin-polarised, 6 steps) on 16 vCPUs, summing to 49 min.", "VASP, optB86b-vdW relaxation (16 atoms, 60 k-points, spin-polarised, 4 steps): 11 min on 32 vCPUs (AMD EPYC).", "VASP, optB86b-vdW single point with band energies (4 atoms, 3,136 k-points, bands at 291 k-points, spin-polarised): 2.3 min on 16 vCPUs (AMD EPYC).", "Together these used 41 vCPU-hours."]}}